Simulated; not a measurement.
{"material": "amorphous SiO₂/largely crystalline HfO₂ with an oxide layer of 75% Zr and 25% Gd", "family": "dipole layers between amorphous silica and largely crystalline hafnia", "design": {"dopant": "Gd", "codopant": "Zr", "share": 75}, "added_cations_1e14_per_cm2": {"Gd": 1.81, "Zr": 5.44}, "method": "Learned potentials made this structure. NEP89 quenched the two films, and PET-MAD relaxed them, and then, with every mass set to 25 u, melted the middle of the stack at 5000 K, held it at 3200 K for 4.5 ps, cooled it to 1400 K in 9 ps and then to 100 K, and relaxed it. r²SCAN in VASP at 420 eV (PAW, Γ point, dipole correction) then relaxed it for up to 12 steps, towards 0.12 eV/Å. Atoms tagged 0 stayed where the potentials put them, and those tagged 2 moved as one body. A threshold shift is the vacuum step of a blank, which is the same stack with a layer of HfO₂, less this stack's. The learned potential is poor for open 4f shells, so it melted Y in place of Gd, and only the DFT relaxation tells the two apart. There Gd is trivalent, with its 4f electrons held in the core, so their levels are left out of the gap. Our DFT code has no PAW file of Eu, Gd or Yb with 4f in the core, so VASP calculated these cells. The undoped ones are our DFT code's.", "check_against_measurements": "This method missed its check: for six elements, differences between mean shifts were 0.32 V off, where 0.25 was allowed and predicting no change gives 0.44. That supports a large change's direction, and not its size. The other quantities are unchecked. Measured with Gd alone, in other stacks: about −0.35 V from a cap of unknown dose, though +0.11 V without the gate's silicon overlayer (Caraveo-Frescas et al., Applied Physics Letters, 2012). No measured shift was compared for Zr.", "limits": "There is no silicon channel, gate metal or fixed charge, and the layer was put at the interface by hand. The potentials have no explicit long-range electrostatics. PET-MAD's energies favour large dipoles more than r²SCAN's do, so it probably exaggerates differences between layers. The slab's free faces can set its gap. The melt's height is fixed by an assumed volume for each oxide, which the added thickness mostly repeats.", "note": "This is one small glass. Its step scatters from glass to glass by 0.6 to 1.2 V, depending on the layer, so only the mean of many is a prediction. A state's shares are of its weight inside VASP's PAW spheres, and another division would give other shares.", "zero_of_the_shifts": "The blank only adds HfO₂ to HfO₂, which should shift nothing, yet its vacuum step lies 0.26 ± 0.05 V from that of the stack with no layer, for an unknown cause. So the zero of these shifts is unsure by about that much, and those from the blank were mostly more negative than the measured ones. This layer's mean shift is negative from the blank and positive from the stack with no layer, so the calculation doesn't show which way it moves a threshold.", "threshold_shift_of_all_cells_V": {"mean": -0.094, "standard_error": 0.072, "cells": 128, "mean_from_the_stack_with_no_layer": 0.171}, "r2SCAN": {"vacuum_step_hafnia_less_silica_eV": -1.431, "slab_gap_eV": 4.243, "highest_filled_state_shares": {"Si": 0.0, "O": 0.92, "Hf": 0.08, "Zr": 0.0, "Gd": 0.0}, "lowest_empty_state_shares": {"Si": 0.0, "O": 0.13, "Hf": 0.86, "Zr": 0.01, "Gd": 0.0}, "threshold_shift_V": -0.17, "largest_force_left_eV_per_angstrom": 0.149, "dopants": {"Gd": {"effective_coordination_number": 4.5, "oxygen_bond_angstrom": 2.239, "share_of_its_oxygens_on_Si": 0.3, "share_of_its_oxygens_on_Hf": 0.7}, "Zr": {"effective_coordination_number": 5.43, "oxygen_bond_angstrom": 2.084, "share_of_its_oxygens_on_Si": 0.42, "share_of_its_oxygens_on_Hf": 0.46}}, "Si_O_Si_bridges": 42, "oxygens_on_one_Si": 12, "O_O_bonds": 0}, "structure_from_the_learned_potentials": {"cell_angstrom": [10.5, 10.5, 29.0], "elements": "Si Si Si Si O Si O O O O O O O O Si O Si O O O O Si Si O Si O Si Si O Si O Si O O Si O O Si Si O Si O O O Si O Si O O O O O O O O Si O O O Si O O O O O O Si O O O Si O O O O Hf Hf Hf O O Hf O Hf O Hf O O Hf O O Hf Hf O O Hf Hf O O Hf Hf O O O O Hf O O Hf O Hf O O Hf O O O O O O O Hf O O O O Hf Hf O O O O O Hf Hf O O O O O O O O Hf Hf Zr O O Zr O Zr Zr O Zr O O O Gd O O Zr O O O Gd O O O", "tags": "10110101010010101001100110010000001010010001110011011111001011010101111012222222211112211112212111111122111221212121221211121121221112221212222211111111111111111111111", "positions_angstrom": [[8.564, 4.647, 16.731], [0.029, 0.477, 6.117], [4.266, 1.206, 10.835], [1.39, 1.056, 9.786], [0.359, 4.674, 5.478], [9.252, 2.376, 10.918], [9.82, 3.483, 7.5], [8.475, 0.977, 11.511], [0.684, 6.24, 7.688], [9.016, 6.144, 17.394], [0.181, 1.954, 5.466], [3.672, 9.9, 7.769], [10.298, 7.366, 10.076], [10.15, 7.222, 5.489], [4.454, 3.875, 9.413], [7.643, 7.976, 5.567], [10.352, 6.075, 9.082], [6.54, 6.491, 7.365], [8.519, 3.264, 5.197], [4.81, 10.449, 9.957], [1.266, 8.332, 12.141], [5.299, 6.483, 8.377], [2.772, 0.63, 7.168], [4.794, 0.941, 12.334], [8.228, 9.818, 11.178], [7.267, 3.893, 7.419], [9.726, 9.904, 8.638], [1.934, 4.872, 10.948], [4.418, 3.445, 7.868], [9.18, 8.419, 5.994], [9.658, 9.838, 5.318], [4.358, 3.107, 6.298], [4.987, 6.878, 5.286], [2.139, 1.494, 8.396], [9.144, 7.747, 16.874], [1.559, 10.446, 6.326], [9.459, 3.489, 17.428], [0.732, 6.16, 6.058], [6.57, 6.749, 5.777], [5.202, 7.984, 8.995], [3.713, 6.039, 5.949], [9.44, 8.628, 7.613], [3.912, 6.239, 7.553], [4.934, 2.579, 10.272], [4.146, 9.204, 9.166], [2.589, 6.315, 11.3], [8.556, 4.02, 8.374], [9.779, 0.637, 7.562], [10.352, 7.889, 15.802], [10.12, 6.307, 12.637], [2.232, 6.563, 5.556], [0.22, 2.038, 10.337], [5.355, 5.257, 9.471], [9.259, 8.814, 11.952], [8.425, 3.137, 9.748], [10.336, 7.618, 11.701], [7.074, 5.351, 5.126], [8.817, 5.601, 8.697], [2.335, 8.903, 14.871], [9.993, 3.36, 5.889], [0.57, 4.972, 10.054], [2.62, 1.106, 10.852], [3.708, 4.437, 5.601], [0.601, 10.129, 9.511], [3.584, 1.677, 6.209], [1.657, 4.074, 12.355], [7.146, 3.866, 5.795], [2.97, 4.13, 9.975], [2.891, 8.602, 10.007], [8.457, 9.879, 9.586], [2.735, 7.924, 11.488], [5.812, 2.971, 5.564], [4.797, 3.154, 18.384], [0.732, 6.7, 23.821], [7.736, 6.7, 23.814], [4.236, 0.081, 22.343], [5.985, 2.746, 23.444], [7.735, 0.083, 22.345], [5.985, 4.216, 22.051], [9.487, 6.745, 21.858], [9.484, 2.745, 23.45], [4.949, 0.923, 16.83], [3.079, 3.619, 13.979], [7.084, 2.752, 19.436], [2.619, 9.45, 19.375], [5.986, 6.744, 21.858], [9.486, 4.216, 22.06], [3.123, 3.781, 17.466], [2.851, 5.787, 17.618], [2.556, 4.01, 19.433], [9.324, 6.649, 19.75], [7.736, 5.331, 22.341], [7.731, 3.893, 23.871], [0.222, 2.868, 20.065], [0.735, 5.333, 22.346], [6.148, 4.595, 19.072], [0.607, 5.743, 20.217], [7.118, 2.019, 14.955], [1.954, 2.125, 19.846], [6.817, 0.137, 15.721], [6.988, 4.428, 17.089], [3.987, 8.399, 12.372], [2.482, 1.496, 21.861], [2.484, 9.469, 22.06], [8.115, 9.676, 18.697], [1.612, 7.75, 18.818], [3.011, 9.451, 17.434], [0.733, 0.083, 22.346], [5.987, 1.493, 21.861], [5.83, 7.715, 19.897], [2.481, 6.747, 21.863], [7.296, 0.726, 17.61], [4.235, 5.332, 22.342], [1.848, 2.194, 17.689], [4.237, 6.698, 23.816], [9.655, 0.796, 18.354], [9.484, 9.468, 22.055], [4.236, 3.891, 23.869], [3.878, 0.635, 19.785], [5.986, 9.465, 22.054], [5.632, 1.197, 18.719], [6.021, 9.538, 18.978], [4.521, 5.45, 20.223], [0.734, 1.451, 23.821], [7.926, 0.364, 20.286], [8.964, 2.049, 19.761], [2.485, 2.745, 23.446], [1.154, 0.139, 20.144], [7.734, 9.142, 23.871], [0.732, 9.143, 23.872], [7.883, 5.305, 20.132], [4.11, 4.031, 15.756], [2.573, 6.129, 19.667], [2.484, 7.996, 23.448], [4.236, 9.14, 23.87], [0.735, 3.893, 23.874], [10.124, 2.68, 14.813], [7.735, 1.45, 23.82], [3.848, 8.028, 20.045], [4.234, 1.449, 23.815], [2.485, 4.218, 22.057], [9.484, 1.496, 21.864], [5.985, 7.994, 23.444], [9.484, 7.994, 23.444], [5.481, 9.681, 12.858], [1.482, 4.751, 14.866], [6.081, 6.503, 18.438], [10.369, 4.544, 13.761], [3.062, 1.758, 14.576], [10.398, 1.722, 16.646], [0.442, 9.625, 14.577], [10.5, 0.383, 13.202], [8.853, 1.382, 13.729], [6.776, 9.25, 11.431], [7.4, 10.266, 13.772], [9.222, 0.306, 15.557], [6.155, 3.926, 14.956], [4.823, 4.057, 13.293], [1.229, 0.359, 15.923], [3.368, 0.128, 15.716], [9.275, 3.153, 12.361], [7.886, 8.08, 20.08], [7.833, 8.675, 16.657], [2.045, 7.584, 16.652], [5.111, 9.75, 14.898], [9.654, 8.269, 18.35], [8.629, 4.852, 15.102]]}, "structure_after_r2SCAN": {"cell_angstrom": [10.5, 10.5, 29.0], "elements": "Si Si Si Si O Si O O O O O O O O Si O Si O O O O Si Si O Si O Si Si O Si O Si O O Si O O Si Si O Si O O O Si O Si O O O O O O O O Si O O O Si O O O O O O Si O O O Si O O O O Hf Hf Hf O O Hf O Hf O Hf O O Hf O O Hf Hf O O Hf Hf O O Hf Hf O O O O Hf O O Hf O Hf O O Hf O O O O O O O Hf O O O O Hf Hf O O O O O Hf Hf O O O O O O O O Hf Hf Zr O O Zr O Zr Zr O Zr O O O Gd O O Zr O O O Gd O O O", "tags": "10110101010010101001100110010000001010010001110011011111001011010101111012222222211112211112212111111122111221212121221211121121221112221212222211111111111111111111111", "positions_angstrom": [[8.517, 5.104, 16.676], [0.029, 0.477, 6.117], [4.25, 1.236, 10.822], [1.376, 1.078, 9.783], [0.359, 4.674, 5.478], [9.257, 2.458, 10.896], [9.82, 3.483, 7.5], [8.422, 1.103, 11.48], [0.684, 6.24, 7.688], [8.964, 6.613, 17.314], [0.181, 1.954, 5.466], [3.672, 9.9, 7.769], [10.253, 7.468, 10.029], [10.15, 7.222, 5.489], [4.442, 3.902, 9.406], [7.643, 7.976, 5.567], [10.327, 6.139, 9.072], [6.54, 6.491, 7.365], [8.519, 3.264, 5.197], [4.836, 10.502, 9.938], [1.283, 8.443, 12.076], [5.299, 6.483, 8.377], [2.772, 0.63, 7.168], [4.752, 0.994, 12.334], [8.209, 9.949, 11.171], [7.267, 3.893, 7.419], [9.726, 9.904, 8.638], [1.944, 4.983, 10.913], [4.418, 3.445, 7.868], [9.18, 8.419, 5.994], [9.658, 9.838, 5.318], [4.358, 3.107, 6.298], [4.987, 6.878, 5.286], [2.139, 1.494, 8.396], [9.067, 8.211, 16.78], [1.559, 10.446, 6.326], [9.385, 3.935, 17.403], [0.732, 6.16, 6.058], [6.57, 6.749, 5.777], [5.214, 7.995, 8.987], [3.713, 6.039, 5.949], [9.44, 8.628, 7.613], [3.912, 6.239, 7.553], [4.909, 2.615, 10.277], [4.186, 9.237, 9.16], [2.629, 6.41, 11.257], [8.556, 4.02, 8.374], [9.779, 0.637, 7.562], [10.262, 8.327, 15.694], [10.083, 6.484, 12.579], [2.232, 6.563, 5.556], [0.212, 2.082, 10.306], [5.363, 5.265, 9.469], [9.297, 9.002, 11.934], [8.389, 3.156, 9.73], [10.334, 7.781, 11.648], [7.074, 5.351, 5.126], [8.817, 5.601, 8.697], [2.311, 9.365, 14.796], [9.993, 3.36, 5.889], [0.564, 5.074, 10.061], [2.608, 1.122, 10.842], [3.708, 4.437, 5.601], [0.592, 10.146, 9.517], [3.584, 1.677, 6.209], [1.641, 4.256, 12.349], [7.146, 3.866, 5.795], [2.958, 4.187, 9.962], [2.927, 8.684, 10.013], [8.444, 9.942, 9.578], [2.762, 8.014, 11.487], [5.812, 2.971, 5.564], [4.731, 3.673, 18.282], [0.68, 7.268, 23.687], [7.683, 7.267, 23.68], [4.183, 0.649, 22.209], [5.932, 3.313, 23.31], [7.682, 0.651, 22.211], [5.932, 4.784, 21.917], [9.434, 7.312, 21.724], [9.431, 3.313, 23.316], [4.914, 1.389, 16.77], [3.091, 3.998, 13.919], [7.031, 3.306, 19.333], [2.574, 9.953, 19.348], [5.933, 7.311, 21.724], [9.433, 4.784, 21.926], [3.07, 4.306, 17.335], [2.848, 6.305, 17.53], [2.48, 4.53, 19.281], [9.282, 7.184, 19.649], [7.683, 5.898, 22.207], [7.678, 4.461, 23.737], [0.193, 3.373, 19.965], [0.682, 5.9, 22.212], [6.078, 5.124, 18.974], [0.548, 6.256, 20.109], [7.04, 2.372, 14.841], [1.915, 2.657, 19.717], [6.725, 0.548, 15.71], [6.934, 4.924, 17.013], [3.996, 8.459, 12.414], [2.429, 2.064, 21.727], [2.431, 10.037, 21.926], [8.105, 10.212, 18.615], [1.565, 8.264, 18.81], [2.927, 9.972, 17.409], [0.68, 0.651, 22.213], [5.934, 2.061, 21.727], [5.808, 8.289, 19.785], [2.428, 7.315, 21.729], [7.27, 1.249, 17.525], [4.182, 5.899, 22.208], [1.811, 2.705, 17.568], [4.184, 7.266, 23.683], [9.619, 1.273, 18.29], [9.431, 10.035, 21.921], [4.183, 4.458, 23.735], [3.863, 1.124, 19.726], [5.933, 10.033, 21.92], [5.612, 1.729, 18.639], [6.011, 10.076, 18.862], [4.442, 5.935, 20.124], [0.682, 2.018, 23.688], [7.855, 0.943, 20.163], [8.92, 2.607, 19.623], [2.432, 3.313, 23.313], [1.11, 0.68, 20.042], [7.681, 9.709, 23.737], [0.679, 9.711, 23.738], [7.833, 5.856, 20.02], [4.121, 4.501, 15.653], [2.526, 6.619, 19.574], [2.431, 8.563, 23.314], [4.183, 9.708, 23.737], [0.682, 4.461, 23.74], [9.991, 3.016, 14.762], [7.682, 2.018, 23.686], [3.839, 8.538, 19.941], [4.181, 2.016, 23.682], [2.432, 4.785, 21.924], [9.431, 2.064, 21.73], [5.932, 8.561, 23.31], [9.431, 8.562, 23.31], [5.468, 9.785, 12.927], [1.45, 5.006, 14.856], [6.023, 7.034, 18.361], [10.354, 4.772, 13.714], [3.09, 2.16, 14.491], [10.366, 2.153, 16.589], [0.405, 10.051, 14.53], [10.449, 0.739, 13.117], [8.741, 1.66, 13.679], [6.775, 9.365, 11.495], [7.342, 10.534, 13.798], [9.196, 0.682, 15.51], [6.176, 4.35, 14.814], [4.805, 4.401, 13.155], [1.2, 0.827, 15.842], [3.337, 0.568, 15.672], [9.259, 3.322, 12.282], [7.866, 8.628, 19.975], [7.75, 9.145, 16.608], [1.973, 8.088, 16.624], [5.063, 10.083, 14.936], [9.622, 8.765, 18.226], [8.626, 5.249, 15.046]]}, "run_times": ["melt and quench of 2 cells with the learned potential PET-MAD, 64 runs (167 atoms): 2,199 to 8,080 s each on 4 vCPUs (AMD EPYC, Intel Xeon).", "r²SCAN relaxation in VASP, 128 runs (167 atoms): 835 to 5,429 s each on 16 vCPUs (AMD EPYC, Intel Xeon).", "HSE06 single point in VASP, 4 runs (167 atoms): 1,705 to 3,071 s each on 16 vCPUs (AMD EPYC, Intel Xeon)."]}